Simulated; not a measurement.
{"formula": "WFeNiIr", "space_group": "I-4m2", "property": "magnetocrystalline anisotropy and orbital moments", "method": {"name": "r²SCAN with spin–orbit coupling, in the projected form, by second variation, summed by tetrahedra", "program": "dft", "known_error": "On 20 ferromagnetic metals in our tests, given their measured structures and orders, it had the measured easy direction for 16 and the anisotropy constant within a factor of two for 10, but another order can reverse its sign. r²SCAN has no unique form for spins that can tilt. On 60 random magnets with small cells, in the DFT code but with smearing, older PAW data and coarser k-meshes, the spin–orbit part in its multicollinear form, which we trust less, differed from the projected form's by a median of 21%, and had the other sign for 6. In the projected form, second variation came within 10% of self-consistent runs for 56 of the 58 of those that had both."}, "notes": ["The anisotropy field is 2K/M, the magnetic hardness is √(K/μ₀M²), and the bound on the energy product is for a coercivity as large as that field.", "With so heavy an element, second variation can be a third off a self-consistent result.", "The anisotropy is for 0 K, and includes the dipolar energy. We haven't tested the orbital moments against measurements.", "The remaining notes are on the crystal's structure and ground state.", "r²SCAN puts the magnetic metals Cr, Fe and Co too low in energy beside many of their compounds, so one that has been made can seem unstable, most of all where that element is among its competing phases.", "r²SCAN can give a metal moments that are too large, or that the real one lacks, and can choose the wrong order."], "structure": {"cell": {"a": 3.723, "c": 7.53}, "sites": [["W", "2a", 0, 0, 0], ["Fe", "2b", 0, 0, 0.5], ["Ni", "2c", 0, 0.5, 0.25], ["Ir", "2d", 0, 0.5, 0.75]], "relaxed_in": "r²SCAN", "starting_structure": "a calculated one from the Alexandria database"}, "values": {"anisotropy_constant_MJ_per_m3": 5.74, "anisotropy_energy_meV_per_magnetic_atom": 1.9, "easy_axis": "c", "direction_is_clear_of_the_k_point_error": true, "anisotropy_field_T": 24, "magnetic_hardness_parameter": 4.46, "bound_on_the_energy_product_kJ_per_m3": 72, "spin_magnetisation_T": 0.6, "orbital_moments_μB": {"spins along c": {"W": 0.041, "Fe": 0.098, "Ni": -0.015, "Ir": 0.028}, "spins along a": {"W": 0.006, "Fe": 0.086, "Ni": 0.002, "Ir": 0.012}}}, "ground_state": {"method": "r²SCAN", "program": "dft", "energy_above_hull_meV_per_atom": 64, "magnetic_order": "ferromagnetic"}, "notes_on_the_results": {"notes": ["Spin–orbit coupling is added to the collinear state by second variation. In r²SCAN the spin moments within atomic spheres are W −0.23, Fe 2.78, Ni 0.19, Ir 0.13 μB.", "The easy axis is c. Spins at right angles to it, along a, cost 1.87 meV per magnetic atom more, so K = 5.74 MJ/m³, to within about 0.23 from the k-points and how they are summed.", "In meV per magnetic atom, the energy along a less that along c is made of +1.71 from spin–orbit coupling in second variation with smearing, +0.15 from removing the smearing and +0.01 from the dipolar fields between the atoms (without a sample's shape). Half the change in each element's spin–orbit energy is W +2.23, Fe −0.01, Ni −0.10, Ir −0.33. That splits what two elements cause together equally between them, and would add up to the first part if second order were exact.", "Orbital moments are means over a site's atoms, projected on orthogonalised (Löwdin) atomic orbitals, in second variation, and positive where parallel to the atom's spin.", "The dipolar part is summed over the spin density of the run without spin–orbit coupling. It leaves out each atom's field on itself, taking an atom to be all the points that lie nearest to it.", "In its projected form, r²SCAN sees the spin density only along the direction that is being tested, so a tilt of the spins away from that direction has no exchange field.", "The finest k-mesh has 6,912 points. The directions' energies are summed on it by tetrahedra, which have no smearing but converge more slowly with the k-mesh. The density, the spin and orbital moments and the elements' shares have a Gaussian smearing of 0.1 eV. The PAW data and the cutoff, of 627 eV, are the defaults of the DFT code."]}, "run_times": {"this_property": ["r²SCAN single point (4 atoms, 864 k-points, spin-polarised): 13 s on 4 vCPUs (Intel Xeon).", "NumPy and SciPy, dipolar sum over the spin density: 1 s on 4 vCPUs (Intel Xeon).", "r²SCAN single point with force-theorem magnetic anisotropy, continued from the converged state (4 atoms, 864 k-points, 6,912-point k-mesh for the non-self-consistent bands, spin-polarised): 1.8 min on 4 vCPUs (Intel Xeon).", "Together these used 8.3 vCPU-minutes."]}}